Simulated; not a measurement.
{"formula": "LiNb3O8", "space_group": "P2_1/c", "property": "the electronic and static permittivities, Born charges and optical vibrations at Γ", "method": {"name": "the dielectric response, starting from the crystal as relaxed in PBE+D3", "program": "our DFT code", "run_in": "PBE+D3", "as_run": ["Our DFT code calculated the response to a field and the vibrations at Γ by perturbation theory in PBE+D3, for the relaxed crystal."], "by_quantity": ["birefringence: PBE+D3, of the electrons alone, at long wavelengths; in size", "refractive index: PBE+D3, of the electrons alone, at long wavelengths"], "in_general": "Perturbation theory gives the electronic permittivity and, except in most magnets, the Born charges. Where it can't take the ground state's functional, another stands in. Harmonic vibrations give the ions' part. Against measurements, r²SCAN's electronic permittivity was typically 5% off (HSE06's 2%), at worst 31% high or 66% low, and the top frequency 3%. Across 120 crystals, r²SCAN's static permittivity was typically 4% off below 20, and 21% above. Our DFT code gives the electrons' response and force constants. A repeat uses VASP. Our own scripts take slopes where runs give only forces or Berry phases, impose symmetry and sum rules, find the modes, and apply Gonze and Lee's formulas."}, "notes": ["Our DFT code calculated the response to a field and the vibrations at Γ by perturbation theory in PBE+D3, for the relaxed crystal."], "structure": {"cell": {"a": 7.497, "b": 5.024, "c": 15.317, "beta": 107.23}, "sites": [["Li", "4e", 0.2398, 0.2427, 0.0796], ["Nb", "4e", 0.0193, 0.7427, 0.1646], ["Nb", "4e", 0.2507, 0.7465, 0.4261], ["Nb", "4e", 0.4907, 0.2342, 0.3314], ["O", "4e", 0.0021, 0.0649, 0.0983], ["O", "4e", 0.0854, 0.5825, 0.7838], ["O", "4e", 0.1478, 0.0692, 0.452], ["O", "4e", 0.2367, 0.5959, 0.155], ["O", "4e", 0.2783, 0.0799, 0.8451], ["O", "4e", 0.3521, 0.6009, 0.5396], ["O", "4e", 0.413, 0.0691, 0.2173], ["O", "4e", 0.4615, 0.5774, 0.9]], "relaxed_in": "PBE+D3", "starting_structure": "a measured one from the Crystallography Open Database"}, "values": {"electronic_permittivity": 5.6, "static_permittivity": 35.9, "refractive_index": 2.367, "birefringence": 0.112, "lowest_optical_vibration_at_Γ_in_cm⁻¹": 59, "highest_vibration_at_Γ_without_the_longitudinal_shift_in_cm⁻¹": 881, "highest_vibration_at_Γ_with_the_longitudinal_shift_in_cm⁻¹": 889}, "notes_on_the_results": {"notes": ["Electronic permittivity ε∞, with the ions held: 5.85 along b, and from 5.32 to 5.64 in the plane of a and c, with a mean of 5.60. Well below the gap and above the vibrations, the mean gives a refractive index of 2.367, and the birefringence is 0.112.", "Born charges in e, as means over directions, with their range over an element's sites: Li +1.37, Nb +6.23 to +7.43, O −2.80 to −2.45.", "Static permittivity, with the ions free and the cell held: 39.5 along b, and from 25.1 to 43.1 in the plane of a and c, with a mean of 35.9. Of the 30.3 that the ions add to the mean, 3.89 comes from the vibration at 215 cm⁻¹ (kinetic energy 60% O, 29% Nb and 11% Li) and 3.26 from that at 78 cm⁻¹ (87% Nb and 12% O). The polar vibrations' mean frequency, weighted by what each adds and taken over inverse squares, is 165 cm⁻¹.", "Optical vibrations at Γ, without the longitudinal shift, run from 59 to 881 cm⁻¹, and number 141. The lowest one's kinetic energy is 79% Nb and 20% O, and the highest one's 95% O. With the field that a long polar wave brings, the highest frequency in any direction is 889 cm⁻¹."]}, "run_times": {"this_calculation": ["Our DFT code, PBE+D3 DFPT Γ-point phonons, permittivity and Born charges with their ground state (48 atoms, 18 k-points, 6×6×6 k-mesh for the field's response in a reduced basis): 41 min on 16 vCPUs (AMD EPYC)."]}}